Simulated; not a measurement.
{"formula": "PtS", "space_group": "P4_2/mmc", "property": "core-level shift in X-ray photoemission", "of": {"line": "Pt 4f", "reference": "platinum, in space group 225"}, "method": {"name": "r²SCAN without spin–orbit coupling, with a core electron taken out of one atom in a supercell of 32 atoms, and the valence electrons relaxed (ΔSCF). Our own script subtracts the reference crystal's result", "program": "VASP 6.6.1, with our DFT code and pydefect 0.10.1 for a charged supercell's images", "known_error": "In our tests on 31 lines of mostly covalent crystals with a gap and no oxygen or halogen, it missed the measured shifts by 0.3 eV on average, usually too high, and by about 0.9 in diamond, AlN and ZnS, while in ionic oxides most shifts were about 1 eV too high."}, "notes": ["The hole leaves the supercell charged. The screening part includes a correction of +0.20 eV for its periodic images, with the electrons' permittivity of 11.0 to 16.4 that our DFT code gives in r²SCAN.", "Counted from the valence band's top, as the known error's measurements of such crystals are too, a shift tells as much of that top as of the atom's charge. Counted from the Fermi level, as most spectra are, the line would lie higher by up to that top's real distance from the conduction band. The top is r²SCAN's, whose error differs between kinds of state, so a small shift between two crystals with unlike tops may be the functional's.", "A positive shift is a higher binding energy than the reference's. The initial-state part is from the level's depth in the ground state, and the screening part is positive where the hole is screened less well than in the reference. Satellites, vibrations and surfaces are left out.", "The level's depth is from the crystal's own cell, and the screening part from two runs of the supercell with the same settings, with the hole and without. There the hole's atom is a species of its own, and the others may have softer PAW files.", "The reference was calculated at its measured structure."], "caution": "The crystal's structure or ground state is in some doubt; see the notes after the results.", "values": {"binding_energy_from_the_valence_band_top_eV": 71.85, "binding_energy_shift_eV": 0.78, "initial_state_part_eV": -0.42, "screening_part_eV": 1.2, "counted_from": "the valence band's top", "reference_counted_from": "the Fermi level"}, "structure": {"cell": {"a": 3.495, "c": 6.112}, "sites": [["Pt", "2c", 0, 0.5, 0], ["S", "2e", 0, 0, 0.25]], "relaxed_in": "r²SCAN", "starting_structure": "a measured one from the Crystallography Open Database"}, "ground_state": {"method": "r²SCAN", "program": "our DFT code", "energy_above_hull_meV_per_atom": 0, "magnetic_order": "none"}, "notes_on_the_results": {"notes": ["The remaining notes are on the crystal's structure and ground state.", "Learned potentials relaxed some other structures of this formula and put them higher, and DFT didn't calculate them, so one may still be lower.", "At its size, the gap in r²SCAN is typically 20 to 40% too narrow, by our tests, and can be under half the real one."]}, "run_times": {"this_property": ["Our DFT code, r²SCAN DFPT permittivity and Born charges with their ground state (4 atoms, 392 k-points, 2,028-point k-mesh for the density and further k-points of its own for the field's response): 29 s on 4 vCPUs (AMD EPYC).", "pydefect, image-charge correction: 2 s on 4 vCPUs (Intel Xeon).", "Its runs, timed or not, include those on its reference."]}}